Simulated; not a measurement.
{"step": "Ir(Me-amd)(CO)2* + H* → Ir(CO)2* + HMe-amd*", "abbreviations": {"HMe-amd": "N,N'-dimethylacetamidine, C4H10N2", "Me-amd": "N,N'-dimethylacetamidinate, C4H9N2"}, "face": "Ir(111)", "about": "Part of a network of reactions for the thermal atomic layer deposition of Ir on itself. The slab was cut from the crystal at rev-vdW-DF2's lattice (a = 3.859 Å), and is 11.1 Å thick, with its lowest 67% of atoms held. In rev-vdW-DF2's tests of this slab with Cl, CO and an adatom, a finer k-mesh than the energies' moved an energy of adsorption by up to 0.02 eV (1.0%), a wider cell (where the site was the same) by 0.05 eV (2.3%), and more held layers by 0.06 eV (2.9%), where the percentages are of those energies' mean size.", "method": "Plane-wave PAW DFT in our DFT code. rev-vdW-DF2 made the structures and vibrations, from starts that learned potentials proposed, and r²SCAN+rVV10, optB88-vdW and RPBE are single points on those structures. optB88-vdW is close kin to rev-vdW-DF2, so their agreement shows little, and RPBE has no dispersion, so it binds large fragments too weakly. A star marks what is adsorbed. Each fragment is alone in its cell on a clean face, where a film that grows is crowded and rough. Energies are electronic, with no zero-point energy unless they say so. The slab is Ir150, with its lowest 100 atoms held, in a cell of 1.61 nm² by 30 Å, with a dipole correction. Its k-mesh is 2×2 shifted for structures and 3×3 shifted for energies, which are extrapolated from a Gaussian smearing of 0.2 eV. Each energy had a search for lower electronic states. rev-vdW-DF2's also tested for a magnet, and the other methods have spin only where it found one. Wavenumbers are with the slab held still, so by the reduced mass the stretch of a bond to one of its atoms is too low, by up to about half where that atom is much the lighter. Reactants and products are each at their lowest found, and apart, from runs that aren't among those timed here. For a metal complex that any cycle doses, a whole silane, H2, O2, O3 and N2O, that is only among the forms in which it lands from the gas. Atoms count as bonded within 1.22 times the sum of their covalent radii plus 0.1 Å, and hollows of different stacking aren't told apart.", "search": "The learned potential PET-MAD began 64 scans, and refined the lowest. Another learned potential climbed from 32 copies of the lowest tops. DFT tried 2 of the lowest paths, and a lower one may exist. Moves between sites and conformers are taken to be faster than the step. One calculator jumped between all these structures, which is the likely cause of any warning on its trajectory's energy.", "known_errors": ["Against 15 barriers of small molecules on Ru, Rh, Ir and NiAl, derived from measurements (three are those of functionals that match molecular beams, one of them RPBE), the mean absolute error was 0.41 eV (46% of the mean size) in rev-vdW-DF2, 0.50 (55%) in r²SCAN+rVV10, 0.35 (39%) in optB88-vdW and 0.16 (18%) in RPBE. On average rev-vdW-DF2 put the 7 from the gas 0.56 eV (77%) too low, the 5 splittings on the surface 0.29 eV (31%) too low and the 3 recombinations 0.28 eV (22%) too high. In rev-vdW-DF2, 29 differences between them of over 0.2 eV (0.87 on average) were 58% off, and 86% had the right sign. So rev-vdW-DF2 missed our pass mark (0.2 eV and 25%, with differences under 50% off and 85% right in sign). RPBE met it. Trends between faces are barely tested. No measured case had a halogen, a precursor or a large ligand, or was on Mo or a silicide.", "In all 26 whole reactions that were checked against tabulated enthalpies (of metal halides, carbonyls and RuO₄), all four methods put the way from the gaseous precursor to the film too far uphill, by a mean 1.6 to 1.9 eV a molecule (47% to 57% of the mean size). Their spread doesn't show this error, and how it's shared among the steps is unknown.", "A random 162 steps were searched again on PET-MAD alone, about three times as hard and from another seed. In rev-vdW-DF2 its top was over 0.1 eV lower (about 14% of a typical barrier) in 24, and that much higher in 11. Only 10 of the lower ones were converged saddles that lead to the products, and those were at most 0.5 eV lower.", "As a test of the program alone, VASP made r²SCAN+rVV10 single points on the same structures for 1099 steps of smaller fragments without spin. Its barriers differed from our DFT code's by a mean 0.004 eV (0.6% of their mean size), and by at most 0.03."], "outcome": "The top is a saddle that was converged on DFT's forces, with a negative curvature along its mode. DFT relaxations from its two sides gave the structures before and after it. Those could stop at 0.05 eV/Å, so either may be a shelf and no true minimum. It's the highest point of a path of several stages, not all of which DFT followed. The reactants are still whole on both sides of this saddle, so it only changes how they're bound. A further search went on from there towards the products, and its top lies 0.02 eV lower in rev-vdW-DF2.", "top_above_the_reactants_eV": {"rev-vdW-DF2": 1.06, "r²SCAN+rVV10": 1.11, "optB88-vdW": 1.1, "RPBE": 1.78, "range": "0.72 eV, 57% of their mean size (0.05 eV without RPBE)"}, "reaction_energy_eV": {"rev-vdW-DF2": 0.02, "r²SCAN+rVV10": 0.0, "optB88-vdW": 0.05, "RPBE": 0.38, "range": "0.38 eV, 338% of their mean size (0.05 eV without RPBE)", "signs": "too near zero to tell"}, "rates": {"about": "By transition-state theory, at kT/h over the highest in free energy of the top and the two sides, with no tunnelling, diffusion or count of equivalent paths. Where two fragments meet, a constant is per site, and is to be multiplied by both coverages. The adsorbate's atoms vibrate harmonically on a rigid slab, with imaginary modes and those under 50 cm⁻¹ raised to that, which understates the entropy of what is loosely bound.", "°C": [200, 300, 400], "forward": {"rev-vdW-DF2_zero_point_change_to_the_top_eV": 0.04, "rev-vdW-DF2_prefactor_over_the_top_at_300_°C_per_s": "1.1e+10", "log10_rate_constant_per_s": {"rev-vdW-DF2": [-1.6, 0.3, 1.7], "r²SCAN+rVV10": [-2.1, -0.1, 1.3], "optB88-vdW": [-2.0, 0.0, 1.4], "RPBE": [-9.2, -6.0, -3.7], "range": [7.6, 6.3, 5.4], "range_without_RPBE": [0.5, 0.4, 0.4]}}, "backward": {"rev-vdW-DF2_zero_point_change_to_the_top_eV": -0.14, "rev-vdW-DF2_prefactor_over_the_top_at_300_°C_per_s": "1.2e+12", "log10_rate_constant_per_s": {"rev-vdW-DF2": [2.4, 4.1, 5.3], "r²SCAN+rVV10": [1.7, 3.5, 4.8], "optB88-vdW": [2.3, 4.0, 5.3], "RPBE": [-1.4, 1.0, 2.6], "range": [3.8, 3.1, 2.7], "range_without_RPBE": [0.7, 0.6, 0.5]}}}, "in_rev-vdW-DF2": {"apart": {"Ir(Me-amd)(CO)2*": "Ir to 3 Ir; C to 1 Ir (×2)", "H*": "H to 1 Ir", "Ir(CO)2*": "Ir to 3 Ir", "HMe-amd*": "N to 2 Ir; C to 1 Ir; N to 1 Ir"}, "along_the_path": {"before": {"eV_against_the_top_on_the_structures_mesh": -0.77, "parting_Ir1–N12_Å": 2.09, "forming_N12–H21_Å": 2.59, "bonded": "Ir to 1 Ir; N to 1 Ir (×2); C to 1 Ir"}, "top": {"eV_against_the_top_on_the_structures_mesh": 0.0, "parting_Ir1–N12_Å": 2.15, "forming_N12–H21_Å": 2.6, "bonded": "Ir to 2 Ir; N to 1 Ir (×2); C to 1 Ir"}, "after": {"eV_against_the_top_on_the_structures_mesh": -0.13, "parting_Ir1–N12_Å": 2.21, "forming_N12–H21_Å": 2.66, "bonded": "Ir to 3 Ir; N to 1 Ir (×2); C to 1 Ir"}}, "at_the_top": {"bonds_to_the_slab_Å": {"Ir1–Ir(s)": [2.72, 2.84], "N6–Ir(s)": [2.0], "C7–Ir(s)": [2.2], "N12–Ir(s)": [2.07]}, "own_bonds_Å": {"C2–N6": 1.46, "N6–C7": 1.45, "C7–C8": 1.52, "Ir1–N12": 2.15, "C7–N12": 1.49, "N12–C13": 1.47, "Ir1–C17": 1.89, "C17–O18": 1.16, "Ir1–C19": 1.86, "C19–O20": 1.15, "Ir1–H21": 1.6}, "bader_charge_e": -0.1, "bader_charges_e": {"Ir1": 0.64, "C2": 0.33, "N6": -0.91, "C7": 0.5, "C8": 0.02, "N12": -0.91, "C13": 0.3, "C17": 0.96, "O18": -1.1, "C19": 0.99, "O20": -1.09}, "work_function_eV": {"clean": 5.75, "with_it": 4.84}, "d_band_centre_of_the_bonded_atoms_when_clean_eV": -2.13, "largest_move_of_a_slab_atom_Å": 0.15, "wavenumbers_cm-1": "119i 43 53 60 84 88 97 115 131 179 209 223 249 284 298 334 340 359 364 374 386 427 454 473 483 507 518 569 628 673 723 734 813 999 1006 1054 1060 1075 1091 1122 1135 1194 1347 1373 1380 1398 1404 1412 1423 1432 1445 1975 2010 2124 2812 2875 2905 2954 2963 3013 3015 3017 3046", "structure_Å": "Ir1 0.00 0.00 2.42; C2 3.16 1.75 2.99; H3 2.99 1.40 4.02; H4 4.25 1.91 2.84; H5 2.66 2.72 2.85; N6 2.62 0.81 2.02; C7 2.97 -0.59 2.10; C8 3.92 -0.98 3.23; H9 4.21 -2.03 3.15; H10 4.83 -0.37 3.16; H11 3.45 -0.81 4.22; N12 1.67 -1.31 2.08; C13 1.66 -2.60 2.79; H14 2.45 -3.27 2.41; H15 1.82 -2.43 3.87; H16 0.69 -3.09 2.64; C17 -1.13 1.49 2.72; O18 -1.75 2.35 3.17; C19 -1.06 -1.20 3.38; O20 -1.82 -1.86 3.95; H21 0.72 0.39 3.80; Ir(s) -0.25 1.30 0.05; Ir(s) 1.10 -1.21 0.10; Ir(s) 2.51 1.30 0.08; Ir(s) 3.84 -1.09 0.15"}}, "notes": ["Whatever has over nine atoms other than H is in a wider cell than the rest. Each energy is taken against its own cell's clean slab."], "run_times": ["a search for a fragment's poses with the learned potential PET-MAD (170 atoms): 3,272 s on 16 vCPUs (AMD EPYC).", "a search for a step's saddles with the learned potential PET-MAD, 2 runs (171 atoms): 7,617 to 11,549 s each on 16 vCPUs (AMD EPYC, Intel Xeon).", "rev-vdW-DF2 search for a saddle and its ends in our DFT code, with the learned potential PET-MAD choosing the steps, 2 runs (171 atoms): 1,291 to 5,756 s each on 16 vCPUs (AMD EPYC).", "rev-vdW-DF2 relaxation of a slab in our DFT code (150 atoms): 177 s on 16 vCPUs (AMD EPYC).", "a run of our DFT code that needed more memory, 2 runs (150 to 171 atoms): 260 to 357 s each on 16 vCPUs (AMD EPYC, Intel Xeon).", "rev-vdW-DF2 single point on a slab in our DFT code, with a search for lower electronic states, 2 runs (150 to 171 atoms): 950 to 962 s each on 32 vCPUs (AMD EPYC, Intel Xeon).", "r²SCAN+rVV10 single point on a slab in our DFT code, with a search for lower electronic states, 2 runs (150 to 171 atoms): 475 to 1,539 s each on 16 vCPUs (AMD EPYC, Intel Xeon).", "optB88-vdW single point on a slab in our DFT code, with a search for lower electronic states, 2 runs (150 to 171 atoms): 189 to 279 s each on 16 vCPUs (AMD EPYC).", "RPBE single point on a slab in our DFT code, with a search for lower electronic states, 2 runs (150 to 171 atoms): 123 to 214 s each on 16 vCPUs (AMD EPYC).", "rev-vdW-DF2 single point on a slab in our DFT code, with a search for lower electronic states (150 atoms): 111 s on 16 vCPUs (AMD EPYC).", "searches for saddles and their ends with a learned potential, and not DFT (171 atoms): 17 s on one shared H100.", "rev-vdW-DF2 force constants of an adsorbate by finite differences in our DFT code, 4 runs (171 atoms): 1,633 to 2,393 s each on 16 vCPUs (AMD EPYC)."]}